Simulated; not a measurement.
{"formula": "Cr2AsP", "space_group": "Pmmn", "property": "orbital make-up of the electronic states", "method": {"name": "r²SCAN, with Löwdin's projections of the states", "program": "our DFT code", "known_error": "In our tests on 61 crystals, our DFT code and VASP agreed within 0.05 eV on a centre and 1 point on a share nine times in ten, but another choice of orbitals often changes a share by 10 to 60% of itself, and typically moves a centre by 0.1 eV, or by 0.3 for an early metal's d and 0.7 for a metal's p."}, "notes": ["Our DFT code projects the states on free atoms' orbitals, made orthogonal by Löwdin's method, and our own script averages over energy, so counts and shares are approximate.", "A shell's centre is the mean energy of the middle 80% of its filled states, over all its element's atoms, and its marks are the means around their 10% and 90% points. Its count includes its share of the bonds, so a formally empty shell has one too.", "Energies are from the Fermi level, and states are counted down to −17 eV. A shell may have gaps between its marks, so its centre is a mean and needn't be a level. Weight in a distant band can pull a mark far out, and the centre too.", "Densities of states are of both spins, and are converged to about 5%, except beside narrow peaks and in dips. Those at the Fermi level are averaged over about 0.1 eV, so beside a steep edge they take in its tail.", "The rest of the states lies in shells that aren't named, such as most elements' outer s, or in no orbital, as between the atoms. Most metals' empty p shells aren't projected on, so their neighbours' counts and shares take in part of that weight.", "The remaining notes are on the crystal's structure and ground state.", "r²SCAN can give a metal moments that are too large, or that the real one lacks, and can choose the wrong order.", "r²SCAN's large moments on Cr made several metals' volumes over 5% too large in our tests."], "caution": "The crystal's structure or ground state is in some doubt; see the notes after the results.", "structure": {"origin_choice": 2, "cell": {"a": 3.63, "b": 5.604, "c": 6.131}, "sites": [["Cr", "4e", 0.25, 0.001, 0.2299], ["As", "2a", 0.25, 0.25, 0.5825], ["P", "2b", 0.25, 0.75, 0.9069]], "relaxed_in": "r²SCAN", "starting_structure": "a calculated one from the Open Quantum Materials Database"}, "values": {"filled_shells": {"Cr 3d": {"electrons_per_atom": 5.0, "centre_eV": -2.8, "lower_mark_eV": -5.6, "upper_mark_eV": -1.2}, "As 4s": {"electrons_per_atom": 1.6, "centre_eV": -11.63, "lower_mark_eV": -12.8, "upper_mark_eV": -9.0}, "As 4p": {"electrons_per_atom": 3.8, "centre_eV": -3.71, "lower_mark_eV": -6.0, "upper_mark_eV": -1.6}, "P 3p": {"electrons_per_atom": 3.9, "centre_eV": -4.08, "lower_mark_eV": -6.1, "upper_mark_eV": -1.6}}, "states_at_the_fermi_level_per_eV_per_atom": 0.37, "mean_states_per_eV_per_atom_in_ranges_from_the_fermi_level": {"−1.5 to 0 eV": 0.38, "−0.3 to 0 eV": 0.22, "0 to 0.3 eV": 0.58, "0 to 1.5 eV": 0.65}, "shares_at_the_fermi_level_percent": {"Cr 3d": 76, "As 4p": 10, "P 3p": 9, "As 4s": 1, "the rest": 4}, "states_at_the_fermi_level_per_eV_per_atom_of_its_element": {"Cr 3d": 0.57, "As 4s": 0.011, "As 4p": 0.15, "P 3p": 0.14}}, "ground_state": {"method": "r²SCAN", "program": "our DFT code", "energy_above_hull_meV_per_atom": 0, "magnetic_order": "antiferromagnetic"}, "notes_on_the_results": {"notes": ["Within 1.5 eV of the Fermi level the density of states, per eV and atom and averaged over about 0.1 eV, is highest (0.87) at +0.90 eV. It stays above half of that from +0.03 to +1.28 eV. Within 1.5 eV of the Fermi level it is lowest (0.17) at −0.55 eV.", "The remaining notes are on the crystal's structure and ground state.", "The crystal's relaxation moved far from the starting structure."]}, "run_times": {"this_property": ["Our DFT code, r²SCAN single point with density of states (16 atoms, 210 k-points, 1,296-point k-mesh for the density of states, spin-polarised): 59 s on 16 vCPUs (AMD EPYC)."]}}